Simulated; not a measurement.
{"formula": "CaTiO3", "space_group": "Pnma", "property": "point defect", "of": {"defect": "Nb on Ti's site"}, "method": {"name": "DD-RSH-CAM supercell at one k-point, with the atoms held where r²SCAN left them after a search in PBEsol, and corrected for its size", "program": "VASP 6.6.1, with our DFT code for the band gap and the permittivities, and pydefect 0.10.1 for the correction", "known_error": "Seventeen donors' levels were 0.19 eV from measured ones on average, but the six deeper than 0.1 eV were 0.4 off and the worst 1.7."}, "notes": ["Charges from +1 to −1 were calculated, in a supercell of 80 atoms whose images lie 10.7 Å apart. There, at one mean-value k-point, away from Γ, VASP relaxed eight defect structures with PBEsol, and then, with r²SCAN, the best at each charge that the defect held. A relaxation stops, often at its first step in the second functional, once it is predicted to gain under 4 meV more in the first or 8 meV in the second, and that gain is counted. One that runs out of steps may have up to 50 meV left. The size correction (after Kumagai and Oba) uses a static permittivity taken as over 200. In our DFT code's perturbation theory with r²SCAN a polar vibration is imaginary, at 34i cm⁻¹, so the crystal has no static permittivity of its own, and that vibration is taken as real and very soft.", "The remaining notes are on the crystal's structure and ground state.", "The gap in r²SCAN is typically 20 to 30% too narrow, by our tests."], "caution": "Some of these results are doubtful; see the notes after them.", "structure": {"cell": {"a": 5.451, "b": 7.624, "c": 5.362}, "sites": [["Ca", "4c", 0.042, 0.25, 0.4913], ["Ti", "4a", 0, 0, 0], ["O", "4c", 0.481, 0.25, 0.5768], ["O", "8d", 0.21, 0.5403, 0.7094]], "relaxed_in": "r²SCAN", "starting_structure": "a measured one from the Crystallography Open Database"}, "values": {"stable_charges": null, "transition_levels": null}, "ground_state": {"method": "r²SCAN", "program": "our DFT code", "energy_above_hull_meV_per_atom": 0, "magnetic_order": "none"}, "notes_on_the_results": {"notes": ["By its imaginary polar vibration the perfect crystal would distort at 0 K, and these numbers are for the undistorted form.", "VASP then ran DD-RSH-CAM on two of the defect's structures and on the perfect cell, with the atoms held. Those are the states that were stable in r²SCAN or might become so, and the hybrid hasn't tested any other charge. The valence-band top is the perfect cell's highest level, moved by r²SCAN's step from its k-point to the true top, and the gap of 4.9 eV is DD-RSH-CAM's by our DFT code. DD-RSH-CAM's share of exact exchange falls from 100% at short range to 18% at long range, which is the inverse of the crystal's electronic permittivity, and is half way between at 0.3 Å. Where a band edge is made of d levels whose shell isn't full, DD-RSH-CAM's gap can be far too wide: by 1 to 3 eV in the monoxides from MnO to NiO (Liu et al., 2020, J. Phys.: Condens. Matter 32, 015502). In our tests it is 0.7 eV too wide in TiO₂, whose shell is empty, and in LiCoO₂, whose cobalt has no moment, it is 6.5 eV where HSE06 gives 4.2.", "Its levels in DD-RSH-CAM aren't settled, since at a charge of 0 a carrier has a wide orbital, which in so small a cell gains up to 0.3 eV too much by exchange with itself.", "Counting from the valence-band top, the study from r²SCAN's energies, in HSE06's gap of 3.9 eV, has (+1/0) shallow, under 0.01 eV from the conduction-band bottom by a hydrogen-like model.", "These further numbers aren't settled. By DD-RSH-CAM's own states, at +1 and 0, (+1/0) lies 0.26 eV below the conduction-band bottom. The energy of so spread an electron depends on the cell. At its one k-point, the perfect crystal's lowest empty level lies 0.19 eV above the conduction-band bottom, and the electron gains up to 0.33 eV by exchange with itself."]}, "run_times": {"this_property": ["Our DFT code, r²SCAN DFPT permittivity and Born charges with their ground state (20 atoms, 72 k-points, further k-points of its own for the field's response): 24 s on 16 vCPUs (AMD EPYC).", "Our DFT code, RPA@r²SCAN dielectric matrix at one q-point with its ground state (20 atoms, 2 k-points, 930 empty bands, 150 eV screening cutoff): 15 s on 16 vCPUs (AMD EPYC).", "Our DFT code, DD-RSH-CAM single point (20 atoms, 54 k-points): 69 s on 16 vCPUs (AMD EPYC).", "Our DFT code, DD-RSH-CAM's screened stand-in single point with band energies (20 atoms, 54 k-points, bands at 3 k-points): 89 s on 16 vCPUs (AMD EPYC).", "Our DFT code, r²SCAN single point (20 atoms, 36 k-points): 8 s on 4 vCPUs (AMD EPYC).", "Our DFT code, HSE06 single point with band energies (20 atoms, 54 k-points, bands at 3 k-points): 67 s on 16 vCPUs (AMD EPYC).", "Our DFT code, r²SCAN single point with band energies (20 atoms, 96 k-points, bands at 4 k-points): 17 s on 4 vCPUs (AMD EPYC).", "Our DFT code, r²SCAN DFPT Γ-point phonons, permittivity and Born charges with their ground state (20 atoms, 72 k-points, further k-points of its own for the field's response): 75 s on 16 vCPUs (AMD EPYC).", "Our DFT code, r²SCAN DFPT Γ-point phonons with their ground state (20 atoms, 280 k-points): 2.1 min on 16 vCPUs (AMD EPYC).", "pydefect, finite-size charge corrections, 10 runs: 2 to 3 s each on 4 vCPUs, summing to 22 s.", "Its runs, timed or not, include those on the perfect crystal, and the semilocal search for the defect's structures."]}}